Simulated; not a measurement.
{"formula": "C11H18CdO10", "space_group": "P-1", "property": "relaxed structure and formation energy", "method": {"name": "r²SCAN+rVV10", "program": "dft", "known_error": "On molecular and organic crystals with hydrogen in our tests, none with a Hubbard U, it put 14 formation energies 0.1 eV per atom below their measured enthalpies, and made volumes 5% too small, on average. Its competing phases and elements may have used any of our builds. Put on one zero, their energies agreed within 0.13 meV per atom in nine of ten, but about one magnetic run in fifty ended in another state."}, "notes": ["The hull is built from a list of measured and predicted phases of these elements, in the same method. Most of those were relaxed by a learned potential and then loosely by DFT, which in a few left the potential's cell as it was.", "The formation energy leaves out zero-point energy, which matters with so much hydrogen.", "An organic compound can lie far above the hull and still keep, since its bonds change only over high barriers.", "The groups are judged by their atoms' distances, and leave out bonds to metals.", "A label such as H1 counts that element's sites, in the structure's order.", "The formation energy is relative to hcp Cd, H₂ molecules, graphite and O₂ molecules.", "Our list of phases has no other structure of this formula, so none was compared.", "The gap in r²SCAN+rVV10 is typically 20 to 30% too narrow, by our tests."], "structure": {"cell": {"a": 7.279, "b": 8.58, "c": 11.464, "alpha": 86.57, "beta": 86.63, "gamma": 88.56}, "sites": [["Cd", "2i", 0.2523, 0.2492, 0.4831], ["H", "2i", 0.0797, 0.715, 0.6478], ["H", "2i", 0.0483, 0.8935, 0.6134], ["H", "2i", 0.0301, 0.8144, 0.131], ["H", "2i", 0.0906, 0.3306, 0.1688], ["H", "2i", 0.1313, 0.5897, 0.9769], ["H", "2i", 0.2194, 0.5558, 0.5464], ["H", "2i", 0.2064, 0.4642, 0.7208], ["H", "2i", 0.1356, 0.5796, 0.4225], ["H", "2i", 0.2242, 0.8432, 0.2147], ["H", "2i", 0.2405, 0.9075, 0.0018], ["H", "2i", 0.2709, 0.5702, 0.0976], ["H", "2i", 0.2765, 0.8641, 0.7986], ["H", "2i", 0.3577, 0.5996, 0.7077], ["H", "2i", 0.3727, 0.5829, 0.953], ["H", "2i", 0.42, 0.3471, 0.8435], ["H", "2i", 0.4171, 0.661, 0.4179], ["H", "2i", 0.4733, 0.8309, 0.8832], ["H", "2i", 0.4693, 0.8329, 0.3709], ["C", "2i", 0.0343, 0.1757, 0.687], ["C", "2i", 0.0793, 0.8762, 0.2038], ["C", "2i", 0.1544, 0.1123, 0.0934], ["C", "2i", 0.1584, 0.2743, 0.0953], ["C", "2i", 0.2435, 0.0332, 0.0025], ["C", "2i", 0.2532, 0.3612, 1.0056], ["C", "2i", 0.2581, 0.5354, 0.0084], ["C", "2i", 0.3369, 0.122, 0.913], ["C", "2i", 0.3424, 0.2843, 0.9142], ["C", "2i", 0.4192, 0.8978, 0.8078], ["C", "2i", 0.4649, 0.1431, 0.2999], ["O", "2i", 0.0219, 0.7875, 0.5913], ["O", "2i", 0.0343, 0.3203, 0.6593], ["O", "2i", 0.0582, 0.0397, 0.1853], ["O", "2i", 0.1253, 0.0769, 0.6293], ["O", "2i", 0.2279, 0.5739, 0.7014], ["O", "2i", 0.2362, 0.5275, 0.4644], ["O", "2i", 0.3891, 0.0397, 0.3665], ["O", "2i", 0.4293, 0.06, 0.82], ["O", "2i", 0.4482, 0.2878, 0.3175], ["O", "2i", 0.4802, 0.2722, 0.6098]], "relaxed_in": "r²SCAN+rVV10", "before_relaxation": {"source": "a measured one from the Crystallography Open Database", "space_group": "P-1", "cell": {"a": 7.379, "b": 8.695, "c": 11.949, "alpha": 85.29, "beta": 82.52, "gamma": 88.44}, "sites": [["Cd", "2i", 0.2489, 0.2425, 0.4788], ["H", "2i", 0.0093, 0.7255, 0.658], ["H", "2i", 0.0262, 0.8754, 0.6086], ["H", "2i", 0.0346, 0.8267, 0.1445], ["H", "2i", 0.0999, 0.3201, 0.1514], ["H", "2i", 0.1448, 0.577, 0.9773], ["H", "2i", 0.1671, 0.5518, 0.5077], ["H", "2i", 0.1737, 0.4873, 0.6891], ["H", "2i", 0.1896, 0.543, 0.3912], ["H", "2i", 0.2052, 0.8511, 0.207], ["H", "2i", 0.2422, 0.9298, 0.0022], ["H", "2i", 0.2671, 0.5595, 0.0756], ["H", "2i", 0.2934, 0.8767, 0.8065], ["H", "2i", 0.3344, 0.5701, 0.6748], ["H", "2i", 0.3583, 0.5715, 0.9492], ["H", "2i", 0.4059, 0.3411, 0.8491], ["H", "2i", 0.448, 0.6705, 0.4401], ["H", "2i", 0.4627, 0.8468, 0.8732], ["H", "2i", 0.4767, 0.8214, 0.395], ["C", "2i", 0.0333, 0.1724, 0.6828], ["C", "2i", 0.0773, 0.8784, 0.2048], ["C", "2i", 0.1556, 0.1127, 0.0904], ["C", "2i", 0.1596, 0.2715, 0.0901], ["C", "2i", 0.2445, 0.0368, 0.0016], ["C", "2i", 0.2513, 0.3586, 0.9997], ["C", "2i", 0.2558, 0.5326, 0.0005], ["C", "2i", 0.337, 0.1246, 0.912], ["C", "2i", 0.3419, 0.2843, 0.9103], ["C", "2i", 0.4195, 0.9039, 0.8083], ["C", "2i", 0.4656, 0.1375, 0.2986], ["O", "2i", 0.0139, 0.7816, 0.5963], ["O", "2i", 0.0333, 0.314, 0.6545], ["O", "2i", 0.0573, 0.0399, 0.184], ["O", "2i", 0.1211, 0.075, 0.6252], ["O", "2i", 0.2207, 0.573, 0.698], ["O", "2i", 0.2346, 0.5167, 0.452], ["O", "2i", 0.3843, 0.0376, 0.3666], ["O", "2i", 0.4307, 0.0637, 0.8184], ["O", "2i", 0.4542, 0.2802, 0.3138], ["O", "2i", 0.4729, 0.2662, 0.5927]]}}, "values": {"formation_energy_eV_per_atom": -0.65, "energy_above_hull_meV_per_atom": 139, "cohesive_energy_eV_per_atom": 4.57, "band_gap_eV": 4.07, "gap_is_direct": false, "least_direct_gap_eV": 4.11, "density_g_per_cm3": 1.97, "volume_Å3_per_atom": 8.92, "magnetic_order": "none", "covalent_groups_of_non_metals_per_formula_unit": {"H2O": 4, "C11H10O6": 1}, "dimensions_of_bonding": 1, "is_polar": false, "nearest_neighbours_Å": {"H–O": 0.97, "H–C": 1.08, "C–O": 1.25, "C–C": 1.39, "Cd–O": 2.25}, "neighbours": {"Cd": "7 O at 2.25 to 2.59 Å [distorted CdO₇ pentagonal bipyramid]", "H1, H2 and H13": "1 O at 0.98 Å, facing 1 O at 1.71 to 1.73 Å (O–H···O 155 to 169°)", "H3, H4, H5, H9, H10, H11, H12, H14, H15 and H17": "1 C at 1.08 to 1.10 Å", "H6, H7, H8, H16 and H18": "1 O at 0.97 to 0.98 Å, facing 1 O at 1.77 to 1.97 Å (O–H···O 131 to 176°)", "C1 and C11": "2 O at 1.25 to 1.27 Å (123° apart) and 1 C at 1.51 Å", "C2 and C10": "2 H at 1.10 Å (109° apart), 1 O at 1.41 Å and 1 C at 1.51 Å (O–C–C 108 to 109°)", "C3 and C8": "1 O at 1.36 Å and 2 C at 1.39 to 1.40 Å", "C4, C5 and C9": "1 H at 1.08 Å and 2 C at 1.39 to 1.40 Å (C–C–C 118 to 120°)", "C6": "3 C (2 at 1.39 and 1 at 1.50 Å)", "C7": "3 H at 1.09 Å and 1 C at 1.50 Å", "O1, O6 and O10": "2 H at 0.98 Å (107 to 108° apart) and 1 Cd at 2.25 to 2.39 Å", "O2, O4, O7 and O9": "1 C at 1.25 to 1.27 Å and 1 Cd at 2.32 to 2.59 Å (C–O–Cd 86 to 98°)", "O3 and O8": "2 C at 1.36 to 1.41 Å (118 to 119° apart)", "O5": "2 H at 0.97 and 0.98 Å (112° apart)"}, "shortest_distances_of_other_pairs_Å": {"Cd–C": 2.72}, "lowest_mixture_of_other_formulas": [{"formula": "H2O", "space_group": "R-3", "share_of_atoms": 0.6, "formation_energy_eV_per_atom": -1.067, "structure_is_from": "the Materials Project"}, {"formula": "C", "share_of_atoms": 0.275}, {"formula": "Cd(OH)2", "space_group": "Cm", "share_of_atoms": 0.125, "formation_energy_eV_per_atom": -1.19, "structure_is_from": "the Materials Project"}], "energy_above_that_mixture_meV_per_atom": 139}, "measured": ["Measured at an unlisted temperature: a = 7.379 Å, b = 8.695 Å, c = 11.949 Å, α = 85.29°, β = 82.52° and γ = 88.44° (Lin et al., Acta Crystallographica E, 2008; COD 2217603). The relaxed volume is 5.8% smaller. In the measured cell, the relaxed fractional coordinates put every atom but H within 0.23 Å of its measured place, and every H within 0.65 Å. A measured place of H is often rough, above all where it was found with X-rays, which hardly see H and put it too near the atom that it is bonded to."], "notes_on_the_results": {"notes": ["DFT reaches this structure both by itself and after a learned potential has taken the relaxation's first steps. No distortion of lower symmetry was looked for, except any that an order of spins or orbitals brings, so the crystal may be unstable against one.", "Its volume ends 6% smaller than in the measured structure from which it began. The calculation leaves out thermal and zero-point expansion.", "The strongest bonds, judged by their lengths, form chains and separate H₂O groups, and the shortest contact between those is H–O at 1.71 Å. That joins two of one kind of part, and not parts of different kinds. Between atoms other than H it is O–O at 2.65 Å.", "No moments survive from a start with parallel spins.", "The band gap is indirect, from the zone-boundary point k = (0.5, 0, 0) to the zone-boundary point k = (0, 0.5, 0). The least direct gap lies at the zone-boundary point k = (0, 0.5, 0). Here k is in the reciprocal axes of the conventional cell."]}, "run_times": {"relaxation_and_ground_state": ["The learned potential PET-MAD, first guess at the structure, which DFT may not use (80 atoms): 90 s on 4 vCPUs (AMD EPYC).", "r²SCAN+rVV10 single point, 2 runs (80 atoms, 18 k-points, spin-polarised): 18 to 22 s each on 16 vCPUs (AMD EPYC).", "r²SCAN+rVV10 relaxation, 4 runs (80 atoms): from 11 s (12 k-points, 2 steps) to 58 s (18 k-points, 12 steps) on 16 vCPUs (AMD EPYC), summing to 2.3 min.", "r²SCAN+rVV10 single point with band energies, 2 runs (80 atoms, 18 k-points): 33 s (bands at 46 k-points) and 49 s (bands at 84 k-points) on 16 vCPUs (AMD EPYC).", "Together these used 75 vCPU-minutes."]}}